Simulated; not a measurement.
{"formula": "La3ScAg4", "space_group": "P4/mmm", "property": "magnetic moments under pressure", "method": {"name": "r²SCAN, from cells of slightly less and more volume with the shape and atoms relaxed, at 0 K", "program": "dft", "known_error": "In our tests of r²SCAN on three strongly magnetic metals, the net moment's fall with pressure was within 12% of the measured one in two of them, but three times too small in YFe₂, and in 29 crystals whose d ln m/d ln V was 1 or more, another meta-GGA found no magnetic order in half, and typically differed by a factor of two in the rest."}, "caution": "The crystal's structure or ground state is in some doubt; see the notes after the results.", "values": {"log_moment_slope_with_log_volume": -4.92, "hydrostatic_bulk_modulus_GPa": 58.6}, "structure": {"cell": {"a": 3.643, "c": 15.383}, "sites": [["La", "1a", 0, 0, 0], ["La", "2g", 0, 0, 0.2638], ["Sc", "1b", 0, 0, 0.5], ["Ag", "2h", 0.5, 0.5, 0.131], ["Ag", "2h", 0.5, 0.5, 0.403]], "relaxed_in": "r²SCAN", "starting_structure": "a calculated one from the Alexandria database"}, "ground_state": {"method": "r²SCAN", "program": "dft", "energy_above_hull_meV_per_atom": 30, "magnetic_order": "ferrimagnetic", "kind_of_order_is_decided_in_this_method": false}, "notes_on_the_results": {"notes": ["With 2% less and more volume (steps of 0.02 in ln V), and the shape and atoms relaxed, in the same magnetic order, the pressure changes by +1.22 and −1.12 GPa, which is a bulk modulus of 58.6 GPa. Each 1% of volume changes a by 0.45% and c by 0.09%.", "The integral of the spin density's size, which is 0.07 μB per atom, changes by +7.99% when squeezed and by −11.69% when stretched, so d ln m/d ln V is −4.92. The net moment changes by +0.007 and −0.006 μB per formula unit.", "The remaining notes are on the crystal's structure and ground state.", "The magnetic order is undecided, since the lowest states are too close to rank with confidence. DFT often gives a metal weak moments that the real one lacks, so this one's may not be real."]}, "run_times": {"this_property": ["r²SCAN relaxation in a fixed cell, 5 runs (8 atoms, 484 k-points, spin-polarised): from 19 s (1 step) to 42 s (3 steps) on 16 vCPUs (AMD EPYC), summing to 2.5 min."]}}